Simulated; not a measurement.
{"formula": "ZrPd3", "space_group": "P6_3/mmc", "property": "relaxed structure and ground state", "method": {"name": "PBEsol", "program": "dft", "in_general": "The crystal is relaxed with density functional theory in a plane-wave PAW code, using PBEsol, a GGA functional, with spin. DFT starts from a learned potential's guess (PET-MAD or PET-OMat) where that lies near the starting structure, and from the starting structure too where the guess goes far. A few collinear magnetic orders are tried wherever a moment survives, and the relaxation keeps the starting symmetry unless such an order lowers it. All this is at 0 K, for perfectly ordered crystals, without zero-point energy, spin–orbit coupling, a Hubbard U or long-range dispersion forces."}, "structure": {"cell": {"a": 5.603, "c": 9.204}, "sites": [["Zr", "2a", 0, 0, 0], ["Zr", "2c", "1/3", "2/3", 0.25], ["Pd", "6g", 0.5, 0, 0], ["Pd", "6h", 0.8302, 0.6604, 0.25]], "relaxed_in": "PBEsol", "starting_structure": "a measured one from the Crystallography Open Database", "before_relaxation": {"space_group": "P6_3/mmc", "cell": {"a": 5.612, "c": 9.235}, "sites": [["Zr", "2a", 0, 0, 0], ["Zr", "2c", "1/3", "2/3", 0.25], ["Pd", "6g", 0.5, 0, 0], ["Pd", "6h", 0.833, 0.666, 0.25]]}}, "values": {"volume_Å3_per_atom": 15.64, "density_g_per_cm3": 10.9, "formation_energy_eV_per_atom": -0.864, "band_gap_eV": 0.0, "magnetic_order": "none"}, "measured": ["Measured at an unlisted temperature: a = 5.612 Å and c = 9.235 Å (Transactions of the Metallurgical Society of AIME 215, 976, 1959; COD 1523504). The relaxed volume is 0.7% smaller. In the measured cell, the relaxed fractional coordinates put every atom within 0.03 Å of its measured place."], "notes_on_the_results": {"notes": ["Relaxed ZrPd₃: space group P6_3/mmc, 16 atoms in the primitive cell, 15.64 Å³ per atom, 10.90 g/cm³", "Neighbours: Zr1 has 12 Pd (6 at 2.80 and 6 at 2.83 Å) [cuboctahedron]. Zr2 has 12 Pd (6 at 2.80 and 6 at 2.81 Å) [anticuboctahedron]. Pd1 has 8 Pd at 2.80 Å and 4 Zr (2 at 2.80 and 2 at 2.81 Å) [cuboctahedron]. Pd2 has 8 Pd (2 at 2.75, 4 at 2.80 and 2 at 2.85 Å) and 4 Zr (2 at 2.80 and 2 at 2.83 Å) [anticuboctahedron]. The shortest Zr–Zr distance is 3.97 Å.", "Formation energy: −0.864 eV per atom, from hcp Zr (space group P6_3/mmc) and fcc Pd (space group Fm-3m).", "Magnetism: no moments. No lower state came from starting with parallel spins.", "Band gap (PBEsol): none, so it is a metal. Its electrons could fill whole bands, but these overlap the next by at least 1.05 eV. The density of states at the Fermi level, averaged over about 0.1 eV, is 0.20 per eV per atom."]}, "run_times": {"this_calculation": ["PBEsol single point, 5 runs (16 atoms): from 12 s (196 k-points, light settings) to 24 s (196 k-points, spin-polarised, light settings) on 4 vCPUs (AMD EPYC), summing to 98 s.", "PBEsol relaxation (16 atoms, 196 k-points, 6 steps): 10 s on 16 vCPUs (AMD EPYC).", "PBEsol single point with band energies (16 atoms, 245 k-points, bands at 90 k-points): 10 s on 16 vCPUs (AMD EPYC).", "Together these used 12 vCPU-minutes."]}}